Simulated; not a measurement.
{"formula": "K3PdH5", "space_group": "P4/mbm", "property": "spin–orbit splittings at the band edges", "method": {"name": "r²SCAN with spin–orbit coupling", "program": "dft", "known_error": "In our tests on 11 semiconductors with no atom heavier than tellurium, r²SCAN's split-off energies were typically 5% under the measured ones (in Carrier and Wei, arXiv:cond-mat/0403409), while its gaps are usually too narrow, and its spin splittings have had only one test against measurement (Sakano et al., arXiv:1205.3005)."}, "notes": ["The bands, and so the gap, were made self-consistent with spin–orbit coupling, with no atom moved.", "The crystal has an inversion, which with time reversal keeps every level twofold, so no band's spins are split.", "The remaining notes are on the crystal's structure and ground state.", "The gap in r²SCAN is typically 20 to 30% too narrow, by our tests."], "values": {"r²SCAN_gap_without_the_coupling_eV": 3.33, "r²SCAN_gap_with_the_coupling_eV": 3.32, "valence_top_at": "Z", "conduction_bottom_at": "Z", "valence_spin_splitting_meV": 0, "valence_spin_splitting_coefficient_α_eV_Å": 0, "conduction_spin_splitting_meV": 0, "conduction_spin_splitting_coefficient_α_eV_Å": 0}, "structure": {"cell": {"a": 7.347, "c": 5.788}, "sites": [["K", "2a", 0, 0, 0], ["K", "4h", 0.1833, 0.6833, 0.5], ["Pd", "2d", 0, 0.5, 0], ["H", "2b", 0, 0, 0.5], ["H", "8k", 0.3869, 0.8869, 0.1987]], "relaxed_in": "r²SCAN", "starting_structure": "a measured one, of the deuterated compound, from the Crystallography Open Database"}, "ground_state": {"method": "r²SCAN", "program": "dft", "energy_above_hull_meV_per_atom": 0, "magnetic_order": "none"}, "notes_on_the_results": {"notes": ["Without the coupling, neither edge is a threefold level that lies clear of the other bands, so no split-off energy is given."]}, "run_times": {"this_property": ["r²SCAN+SOC single point with band energies (18 atoms, 36 k-points, with a search for the band edges over many further k-points): 9 s on 16 vCPUs (AMD EPYC)."]}}